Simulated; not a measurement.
{"formula": "Mg4Zn3", "space_group": "P6_3/m", "property": "optical response and colour of a metal", "method": {"name": "r²SCAN", "program": "dft", "known_error": "In our tests on 21 metals, its reflectance near 633 nm missed the measured one by 4 percentage points in the median, but by 19 to 28 in copper, TiN and AuAl₂, and in an earlier test by 38 in VN."}, "notes": ["The spectrum is that of independent particles, without local fields or spin–orbit coupling. The free electrons' damping isn't calculated, but taken as 0.1 eV. The transitions between bands are smeared by 0.1 eV, and their lifetimes, which would smooth peaks and dips, are left out.", "A reflectance is a flat surface's at normal incidence, and the colour is that of its mirror reflection in daylight. They and ε are means over polarisations. The film is free-standing and has that mean ε, and the sunlight is AM1.5G. The sphere is far smaller than the wavelength, and a value for a range is a mean over photon energy.", "The lowest plasmon is taken as the first energy at which ε₁ rises through zero with an ε₂ under 2, or under 5 if that zero is sharp. The strongest peak of energy loss can lie far higher. Over 8 eV ε₁ often grazes zero, so the plasmon can be many eV wide, and another zero could have counted. Its energy hasn't been tested against measurement."], "caution": "The crystal's structure or ground state is in some doubt; see the notes after the results.", "structure": {"cell": {"a": 7.977, "c": 4.604}, "sites": [["Mg", "2c", "1/3", "2/3", 0.25], ["Mg", "6h", 0.0162, 0.2413, 0.25], ["Zn", "6h", 0.4768, 0.3902, 0.25]], "relaxed_in": "r²SCAN", "starting_structure": "a calculated one from the Open Quantum Materials Database"}, "values": {"unscreened_plasma_energy_of_free_electrons_eV": 5.9, "polarisation_of_plasmon_and_onset": "none, as they are those of the mean ε", "lowest_plasmon_eV": 11.69, "interband_onset_eV": null, "reflectance_percent": {"450 nm": 86, "550 nm": 85, "633 nm": 83, "650 nm": 83}, "permittivity_at_633_nm": {"ε1": -37, "ε2": 27}, "interband_ε2": {"0.5 eV": 99, "0.75 eV": 86, "1 eV": 81, "1.25 eV": 80, "1.5 eV": 52, "2 eV": 25, "3 eV": 6.2, "5 eV": 1.0}, "plasmonic_quality_−ε1/ε2_at_633_nm": 1.4, "colour_CIELAB": {"L*": 94, "a*": 0, "b*": -1, "C*": 1}, "sunlight_absorbed_by_an_opaque_piece_percent": 17, "daylight_through_a_10_nm_film_percent": 13, "width_of_hyperbolic_range_eV": 0.0, "absorption_of_a_small_sphere_in_water_um2_per_um3": {"400 to 700 nm": 5.4, "700 to 1350 nm": 1.7}, "mean_interband_ε2_from_800_to_2500_nm": 79}, "ground_state": {"method": "r²SCAN", "program": "dft", "energy_above_hull_meV_per_atom": 68, "magnetic_order": "none"}, "notes_on_the_results": {"notes": ["With the transitions between bands, the lowest plasmon lies at 11.69 eV, where the mean ε₁ rises through zero and ε₂, with the free electrons' part, is 0.32.", "The mean ε₂ of the transitions between bands is already over 1 at 0.3 eV, the lowest energy that is looked at, so no onset is given. A clear window, in which it stays under 1 just above the plasmon, is looked for only where the plasmon lies under 5 eV.", "The absorption of a small sphere of it in water has no strong, clear peak between 0.5 and 5 eV, but rises to 125 μm² per μm³ by 5 eV. The sphere's plasmon needs ε₁ near −3.5 and a small ε₂.", "The remaining notes are on the crystal's structure and ground state.", "Another structure of this formula, one from Alexandria in space group P6/mmm, lies 34 meV per atom below the crystal."]}, "run_times": {"this_property": ["r²SCAN single point with independent-particle optics (14 atoms, 360 k-points, 153 bands, k·p interpolation between the k-points): 2.7 min on 4 vCPUs (Intel Xeon)."]}}